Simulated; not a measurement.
{"formula": "FeAl2", "space_group": "Pnma", "property": "plasma frequency and Fermi velocity", "method": {"name": "r²SCAN", "program": "The DFT code and BoltzTraP2 26.3.1", "known_error": "In our tests on 28 metals, its plasma frequencies missed the measured ones by 13% in the median and were mostly too high, most of all in the magnets Fe and FeSn, at 1.7 and 2.6 times the measured."}, "notes": ["BoltzTraP2 interpolated the bands from 473 irreducible k-points. The sums over the Fermi surface are at 300 K, without spin–orbit coupling, averaged over magnetic domains. The plasma frequency is Drude's, unscreened. All electrons are taken to have one mean free path λ, which isn't calculated. Correlations that make electrons heavier are left out.", "These are the figures of the magnetic order that is given, and can change much with that order.", "The remaining notes are on the crystal's structure and ground state.", "r²SCAN puts the magnetic metals Cr, Fe and Co too low in energy beside many of their compounds, so one that has been made can seem unstable, most of all where that element is among its competing phases.", "A non-collinear magnetic order, of which none was calculated, may be lower.", "r²SCAN can give a metal moments that are too large, or that the real one lacks, and can choose the wrong order."], "caution": "The crystal's structure or ground state is in some doubt; see the notes after the results.", "values": {"plasma_frequency_eV": 1.83, "rms_fermi_velocity_1e5_m_per_s": 2.02, "resistivity_times_mean_free_path_1e-16_ohm_m2": 33.0, "lowest_plasma_frequency_eV": 1.79, "highest_plasma_frequency_eV": 1.86, "resistivity_times_mean_free_path_along_best_axis_1e-16_ohm_m2": 32.3, "resistivity_times_mean_free_path_along_worst_axis_1e-16_ohm_m2": 34.4}, "structure": {"cell": {"a": 4.967, "b": 4.071, "c": 7.838}, "sites": [["Fe", "4c", 0.1651, 0.25, 0.1302], ["Al", "4c", 0.0981, 0.25, 0.8042], ["Al", "4c", 0.1583, 0.25, 0.4529]], "relaxed_in": "r²SCAN", "starting_structure": "a calculated one from the Alexandria database"}, "ground_state": {"method": "r²SCAN", "program": "dft", "energy_above_hull_meV_per_atom": 56, "magnetic_order": "antiferromagnetic"}, "notes_on_the_results": {"notes": ["The plasma frequency is 1.86 eV along b, 1.84 along a and 1.79 along c, with a root mean square of 1.83. On their own k-mesh, these sums have 0.41 states per eV and atom at the Fermi level.", "The resistivity times λ is 32.3 × 10⁻¹⁶ Ω m² along a, 32.3 along b and 34.4 along c, with a harmonic mean of 33.0.", "The remaining notes are on the crystal's structure and ground state.", "The crystal lies 56 meV per atom above another structure of this formula, one built by analogy with a form of RuAl₂, in space group I4/mmm.", "In its magnetic order, a distortion strains the crystal by up to 0.3% and shifts atoms by up to 0.03 Å, which is averaged out in the structure that is given."]}, "run_times": {"this_property": ["r²SCAN single point with band energies, 6 runs (24 atoms, 300 k-points, spin-polarised): from 32 s (bands at 193 k-points) to 68 s (bands at 320 k-points) on 16 vCPUs (AMD EPYC), summing to 4.8 min.", "BoltzTraP2, band interpolation and Boltzmann transport, 3 runs (24 atoms): from 4 s (14 bands, 73 irreducible k-points) to 5 s (14 bands, 473 irreducible k-points) on 4 vCPUs (AMD EPYC), summing to 14 s.", "Together these used 77 vCPU-minutes."]}}